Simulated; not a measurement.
{"formula": "Y2Te5", "space_group": "Cmcm", "property": "plasma frequency and Fermi velocity", "method": {"name": "r²SCAN+rVV10", "program": "The DFT code and BoltzTraP2 26.3.1", "known_error": "In our tests on 28 metals, its plasma frequencies missed the measured ones by 13% in the median and were mostly too high, most of all in the magnets Fe and FeSn, at 1.7 and 2.6 times the measured."}, "notes": ["BoltzTraP2 interpolated the bands from 4494 irreducible k-points. The sums over the Fermi surface are at 300 K, without spin–orbit coupling. The plasma frequency is Drude's, unscreened. All electrons are taken to have one mean free path λ, which isn't calculated. Correlations that make electrons heavier are left out."], "caution": "Some of these results are doubtful; see the notes after them.", "values": {"plasma_frequency_eV": 5.63, "rms_fermi_velocity_1e5_m_per_s": 14.9, "resistivity_times_mean_free_path_1e-16_ohm_m2": 23.4, "lowest_plasma_frequency_eV": 0.15, "highest_plasma_frequency_eV": 6.9, "resistivity_times_mean_free_path_along_best_axis_1e-16_ohm_m2": 15.6, "resistivity_times_mean_free_path_along_worst_axis_1e-16_ohm_m2": null}, "structure": {"cell": {"a": 4.364, "b": 43.56, "c": 4.352}, "sites": [["Y", "4c", 0, 0.099, 0.25], ["Y", "4c", 0, 0.3072, 0.25], ["Te", "4c", 0, 0.1732, 0.25], ["Te", "4c", 0, 0.379, 0.25], ["Te", "4c", 0, 0.5429, 0.25], ["Te", "4c", 0, 0.7502, 0.25], ["Te", "4c", 0, 0.9572, 0.25]], "relaxed_in": "r²SCAN+rVV10", "starting_structure": "a calculated one, made by putting other elements into a structure from the Materials Project or the Crystallography Open Database and relaxing it with the learned potential PET-OMat"}, "ground_state": {"method": "r²SCAN+rVV10", "program": "dft", "energy_above_hull_meV_per_atom": 12, "magnetic_order": "none"}, "notes_on_the_results": {"notes": ["The plasma frequency is 6.90 eV along a, 6.88 along c and 0.15 along b, with a root mean square of 5.63. On their own k-mesh, these sums have 0.16 states per eV and atom at the Fermi level.", "The resistivity times λ is 15.6 × 10⁻¹⁶ Ω m² along a, 15.7 along c and 24000 along b, with a harmonic mean of 23.4. A product of over 999 isn't given as a value, since it is only rough, and the k-mesh's noise can make it far too low.", "A plasma frequency under 0.2 eV may be mostly the k-mesh's noise."]}, "run_times": {"this_property": ["r²SCAN+rVV10 single point with band energies, 15 runs (14 atoms, 108 k-points): from 15 s (bands at 50 k-points) to 2.1 min (bands at 1,123 k-points) on 16 vCPUs, summing to 17 min.", "BoltzTraP2, band interpolation and Boltzmann transport, 5 runs (14 atoms, 6 bands): from 8 s (50 irreducible k-points) to 18 s (1,605 irreducible k-points) on 4 vCPUs (AMD EPYC), summing to 55 s.", "BoltzTraP2, band interpolation and Boltzmann transport (14 atoms, 6 bands, 4,494 irreducible k-points): 95 s on 32 vCPUs (AMD EPYC).", "Together these used 5.5 vCPU-hours."]}}